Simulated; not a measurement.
{"formula": "CuTi4N3", "space_group": "P6_3/mmc", "property": "electric field gradients and quadrupole couplings", "method": {"name": "r²SCAN", "program": "dft", "known_error": "In our tests on 74 crystals, 83 quadrupole couplings of various elements lay typically 10% from the measured ones, and within 25% four times in five, though small ones can be far off."}, "notes": ["The gradients are for atoms at rest. Vzz is the tensor's principal value of largest size. A coupling is the size of eQVzz/h, for the isotope's tabulated quadrupole moment Q (Stone, IAEA, INDC(NDS)-0833, 2021). A site's number counts its element's sites in the structure's order."], "caution": "Some of these results are doubtful; see the notes after them.", "structure": {"cell": {"a": 2.976, "c": 22.832}, "sites": [["Cu", "2c", "1/3", "2/3", 0.25], ["Ti", "4e", 0, 0, 0.1582], ["Ti", "4f", "1/3", "2/3", 0.0549], ["N", "2a", 0, 0, 0], ["N", "4f", "1/3", "2/3", 0.6081]], "relaxed_in": "r²SCAN", "starting_structure": "a calculated one from the Open Quantum Materials Database"}, "values": {"sites": {"Cu": {"Vzz_1e21_V_per_m2": -6.74, "asymmetry": 0.0, "Vzz_axis": "along c", "isotope": "63Cu", "quadrupole_coupling_size_MHz": 35.9, "highest_NQR_line_MHz": 17.9}, "Ti1": {"Vzz_1e21_V_per_m2": 1.97, "asymmetry": 0.0, "isotope": "49Ti", "quadrupole_coupling_size_MHz": 11.7, "highest_NQR_line_MHz": 2.52}, "Ti2": {"Vzz_1e21_V_per_m2": -0.41, "asymmetry": 0.0, "isotope": "49Ti", "quadrupole_coupling_size_MHz": 2.43, "highest_NQR_line_MHz": 0.522}, "N1": {"Vzz_1e21_V_per_m2": -0.25, "asymmetry": 0.0, "isotope": "14N", "quadrupole_coupling_size_MHz": 0.125, "highest_NQR_line_MHz": 0.094}, "N2": {"Vzz_1e21_V_per_m2": -0.01}}}, "ground_state": {"method": "r²SCAN", "program": "dft", "energy_above_hull_meV_per_atom": 78, "magnetic_order": "none"}, "notes_on_the_results": {"notes": ["By Löwdin's projections, Cu's d orbitals hold 9.67 electrons, and dxy + dx²−y² − (dxz + dyz)/2 − dz² is +0.04, with z along the axis of Vzz. These counts move charge from anions to cations, so they compare only between sites with like neighbours, and to about 0.03 electron. A positive imbalance makes Vzz more positive, but uneven p orbitals, which aren't counted, often outweigh it.", "At Ti1, Ti2, N1 and N2, a coarser mesh of k-points may change the gradient by up to a quarter, or by 0.04 × 10²¹ V/m² where it is small.", "At N2 the asymmetry comes out as 0.00, and 14N's coupling and highest NQR line as 0.007 and 0.0052 MHz. Only Vzz is given as a value, and it shows only that the gradient is near zero, since in a metal so small a one may be mostly the k-mesh's noise."]}, "run_times": {"this_property": ["r²SCAN single point with electric field gradients, 2 runs (16 atoms): 12 s (867 k-points) and 18 s (1,323 k-points) on 16 vCPUs (Intel Xeon).", "r²SCAN single point (16 atoms, 867 k-points): 14 s on 16 vCPUs (Intel Xeon).", "Together these used 12 vCPU-minutes."]}}